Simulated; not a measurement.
{"material": "amorphous Si₈₃B₁₇ oxide", "family": "silicate glasses and oxynitrides", "design": {"base": "Si", "second": "B", "second_percent": 17, "third": null, "third_percent": 0, "fourth": null, "fourth_percent": 0, "nitrogen": 0}, "nominal_atomic_percent": {"B": 5.83, "O": 65.69, "Si": 28.47}, "method": "The learned potential PET-MAD-S 1.6 cooled 6 melts of about 102 atoms (starting temperature 4300 to 4500 K) at 120 K/ps, with its pressure corrected to DFT's, to 45% of their starting temperature, and then to 300 K in a few ps. r²SCAN+rVV10 then relaxed each glass's atoms and volume at 0 K. Springs kept the hot anions from pairing. So fast a quench leaves more disorder than a real glass has, and the composition may really crystallise or unmix. VASP then calculated the cells in r²SCAN+rVV10 at one k-point, without spin. A cell counts as relaxed if no force is over 0.15 eV/Å. A learned potential proposes how the ions follow a strain or a field, and directions in which it slides are pinned. That can leave one cell's modulus a fifth too high. The moduli are Voigt's averages, an upper bound. Neighbours are counted within 1.32 times the cation's usual distance to its three nearest anions, and their means are over the cations. The mean bond length averages each kind of bond's median. The formation energy is from the elements' crystals and molecules, whose runs had their own cutoff and k-meshes, with no correction. The electrons' responses are plain r²SCAN's. The spectrum is of independent electrons on a finer mesh, with the empty bands raised by HSE06's shift. Tauc's line is fitted where α is 30,000 to 200,000 per cm, and no gap is given where it ends well below the cells' lowest transitions. The index is at 633 nm, from ε∞ in a finite field, with that spectrum's dispersion.", "check_against_measurements": {"summary": "Against measurements on dense films and bulk glasses of oxides and oxynitrides, this method's mean error, and its root-mean-square error in a change, were: density 1% low and 5% (45 cases); Young's modulus 18% low and 21% (29 cases); index 1% high and 3% (34 cases); dielectric constant κ 3% low and 37% (76 cases); Tauc gap 13% low and 23% (31 cases, and 1 with no value). Over amorphous materials of all sorts, they were 1% high and 2% for 50 bond lengths, and 1% high and 13% for 53 coordination numbers. No formation energy or thermal conductivity was compared.", "properties": {"density": {"bar": "met", "least_change_taken_as_resolved": "12%"}, "Young's modulus": {"bar": "missed, with an error in a change of 21% (23% among films), against a bar of 11% and 64% for predicting no change", "least_change_taken_as_resolved": "26%"}, "refractive index": {"bar": "missed, with an error in a change of 4.1% among films, against a bar of 3.5% and 19% for predicting no change", "least_change_taken_as_resolved": "7%"}, "dielectric constant κ": {"bar": "missed, with an error in a change of 37% (45% among films), against a bar of 15% and 90% for predicting no change", "least_change_taken_as_resolved": "57%"}, "Tauc gap": {"bar": "missed, with an error in a change of 23%, against a bar of 9% and 39% for predicting no change", "least_change_taken_as_resolved": "26%"}, "mean bond length": {"bar": "missed, with an error in a change of 2.7% among films, against a bar of 2% and 22% for predicting no change", "least_change_taken_as_resolved": "4%"}, "mean coordination number": {"bar": "missed, with an error in a change of 13% (15% among films), against a bar of 10% and 69% for predicting no change", "least_change_taken_as_resolved": "17%"}}}, "density_g_per_cm3": {"mean": 2.191, "standard_error": 0.043, "cells": 6}, "youngs_modulus_gpa": {"mean": 54.596, "standard_error": 3.938, "cells": 6}, "refractive_index": {"mean": 1.472, "standard_error": 0.011, "cells": 4}, "static_dielectric_constant": {"mean": 3.775, "standard_error": 0.081, "cells": 4}, "tauc_gap_ev": {"mean": 8.329, "standard_error": 0.235, "cells": 4}, "mean_coordination": {"mean": 3.818, "standard_error": 0.006, "cells": 6}, "mean_bond_length_angstrom": {"mean": 1.585, "standard_error": 0.001, "cells": 6}, "formation_energy_ev_per_atom": {"mean": -2.901, "standard_error": 0.004, "cells": 6}, "reuss_lower_bound_on_youngs_modulus_gpa": 45.411, "neighbours": {"B": {"O": {"number": 2.972, "median_distance_angstrom": 1.367}}, "O": {"B": {"number": 0.268, "median_distance_angstrom": 1.367}, "Si": {"number": 1.728, "median_distance_angstrom": 1.619}}, "Si": {"O": {"number": 3.994, "median_distance_angstrom": 1.619}}}, "spectrum": {"note": "Near and below the gap it includes the defect states that so fast a quench leaves.", "photon_energy_ev": [7.3, 7.8, 8.3, 8.8, 9.3, 9.8, 10.3, 10.8, 11.3], "epsilon_2": [0.001, 0.008, 0.036, 0.111, 0.338, 0.81, 1.203, 1.428, 1.671]}, "notes_on_the_results": {"remarks": ["HSE06's highest filled and lowest empty levels at Γ, which may be a defect's, lie 7.49, 7.45, 7.20, 7.32 eV apart in the cells. It puts the six levels on each side of the gap 1.16 eV further apart, on average, than r²SCAN does.", "Tauc's line is fitted to the cells' mean r²SCAN spectrum of independent electrons, raised by that much, where α is 30,000 to 200,000 cm⁻¹. α first reaches 10,000 cm⁻¹ at 8.35 eV and 100,000 cm⁻¹ at 9.40 eV.", "The cells' own indices are 1.459, 1.471, 1.454, 1.502, and those cells' mean density is 2.214 g/cm³."]}, "run_times": ["melt and quench on the learned potential PET-MAD-S 1.6 (with VASP's single points, to correct its pressure), 3 runs (99 to 102 atoms): 2,491 to 2,743 s each on 4 vCPUs (Intel Xeon).", "r²SCAN+rVV10 relaxation in VASP, 6 runs (99 to 102 atoms): 306 to 498 s each on 16 vCPUs (AMD EPYC).", "r²SCAN response to a field in VASP, 4 runs (99 to 102 atoms): 847 to 1,536 s each on 16 vCPUs (AMD EPYC).", "r²SCAN+rVV10 force constants in VASP, 4 runs (99 to 102 atoms): 443 to 759 s each on 16 vCPUs (AMD EPYC, Intel Xeon).", "r²SCAN+rVV10 elastic constants in VASP, 6 runs (99 to 102 atoms): 660 to 1,003 s each on 16 vCPUs (AMD EPYC, Intel Xeon).", "HSE06 levels in VASP, 4 runs (99 to 102 atoms): 112 to 170 s each on 16 vCPUs (AMD EPYC).", "r²SCAN optical spectrum in VASP, 4 runs (99 to 102 atoms): 359 to 588 s each on 16 vCPUs (AMD EPYC, Intel Xeon).", "melt and quench on the learned potential PET-MAD-S 1.6, 3 runs (102 atoms): 3,012 to 5,733 s each on 4 vCPUs (AMD EPYC, Intel Xeon).", "r²SCAN response to a field in VASP (again, by damped steps, as the Born charges had missed their sum rule), 3 runs (102 atoms): 1,572 to 2,538 s each on 16 vCPUs (AMD EPYC)."]}